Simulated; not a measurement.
{"formula": "Sc11In9Ga4", "space_group": "Cmmm", "property": "electric field gradients and quadrupole couplings", "method": {"name": "r²SCAN", "program": "dft", "known_error": "In our tests on 74 crystals, none a known magnet or with a U, 83 quadrupole couplings lay typically 10% from the measured ones, but small ones can be far off, and in four salts with nearly degenerate d orbitals Fe's Mössbauer splittings were mostly 1.6 to 3 times too large."}, "notes": ["The gradients are for atoms at rest. Vzz is the tensor's principal value of largest size. A coupling is the size of eQVzz/h, for the isotope's tabulated quadrupole moment Q (Stone, IAEA, INDC(NDS)-0833, 2021). A site's number counts its element's sites in the structure's order.", "Spin–orbit coupling is left out, which can move the gradients at and beside In. In our tests it moved some heavy elements' by next to nothing, and Bi's in Bi₂Se₃ by over half.", "The gradients are those of the magnetic state, whose order, uneven filling of the orbitals or slight distortion can give a site a gradient or an asymmetry that the structure's symmetry forbids. Where it makes a site's atoms differ, the largest is given. An NQR line leaves out the hyperfine field of that order, which would split it.", "The remaining notes are on the crystal's structure and ground state.", "r²SCAN can give a metal moments that are too large, or that the real one lacks, and can choose the wrong order."], "caution": "Some of these results are doubtful; see the notes after them.", "structure": {"cell": {"a": 13.908, "b": 21.372, "c": 3.419}, "sites": [["Sc", "2a", 0, 0, 0], ["Sc", "4g", 0.3029, 0, 0], ["Sc", "4i", 0, 0.1629, 0], ["Sc", "4i", 0, 0.3733, 0], ["Sc", "8p", 0.2305, 0.176, 0], ["In", "2c", 0.5, 0, 0.5], ["In", "8q", 0.1072, 0.2659, 0.5], ["In", "8q", 0.1396, 0.0745, 0.5], ["Ga", "8q", 0.1563, 0.3992, 0.5]], "relaxed_in": "r²SCAN", "starting_structure": "a calculated one from the Alexandria database"}, "values": {"sites": {"Sc1": {"Vzz_1e21_V_per_m2": -1.65, "asymmetry": 0.36, "isotope": "45Sc", "quadrupole_coupling_size_MHz": 8.75, "highest_NQR_line_MHz": 1.85}, "Sc2": {"Vzz_1e21_V_per_m2": 4.09, "asymmetry": 0.26, "isotope": "45Sc", "quadrupole_coupling_size_MHz": 21.8, "highest_NQR_line_MHz": 4.63}, "Sc3": {"Vzz_1e21_V_per_m2": -1.25, "asymmetry": 0.51, "isotope": "45Sc", "quadrupole_coupling_size_MHz": 6.65, "highest_NQR_line_MHz": 1.39}, "Sc4": {"Vzz_1e21_V_per_m2": 3.68, "asymmetry": 0.24, "isotope": "45Sc", "quadrupole_coupling_size_MHz": 19.6, "highest_NQR_line_MHz": 4.18}, "Sc5": {"Vzz_1e21_V_per_m2": 1.2, "asymmetry": 0.01, "isotope": "45Sc", "quadrupole_coupling_size_MHz": 6.38, "highest_NQR_line_MHz": 1.37}, "In1": {"Vzz_1e21_V_per_m2": 1.09, "asymmetry": 0.48, "isotope": "115In", "quadrupole_coupling_size_MHz": 20.4, "highest_NQR_line_MHz": 3.34}, "In2": {"Vzz_1e21_V_per_m2": -4.61, "asymmetry": 0.71, "isotope": "115In", "quadrupole_coupling_size_MHz": 86.1, "highest_NQR_line_MHz": 13.8}, "In3": {"Vzz_1e21_V_per_m2": -3.43, "asymmetry": 0.41, "isotope": "115In", "quadrupole_coupling_size_MHz": 64.0, "highest_NQR_line_MHz": 10.5}, "Ga": {"Vzz_1e21_V_per_m2": 0.58, "asymmetry": 0.01, "Vzz_axis": "at 83° to its shortest bond (to Sc)", "isotope": "69Ga", "quadrupole_coupling_size_MHz": 2.41, "highest_NQR_line_MHz": 1.2}}}, "ground_state": {"method": "r²SCAN", "program": "dft", "energy_above_hull_meV_per_atom": 39, "magnetic_order": "antiferromagnetic"}, "notes_on_the_results": {"notes": ["At Ga, a coarser mesh of k-points changes the gradient by 10%.", "Among the atoms of Ga, Vzz lies along 2 different directions.", "By Löwdin's projections, Ga's p orbital along the axis of Vzz holds 0.83 electrons, and the two across it 0.85 each on average. These counts move charge from anions to cations, so they compare only between sites with like neighbours, and to about 0.03 electron. In our tests an imbalance of under 0.2 electron followed the gradient poorly.", "At Sc1, Sc2, Sc3, Sc4, Sc5, In1, In2 and In3, a coarser mesh of k-points may change the gradient by up to a quarter, or by 0.04 × 10²¹ V/m² where it is small.", "The remaining notes are on the crystal's structure and ground state.", "Started from a learned potential's guess instead, DFT relaxes the crystal into another form, with space group Cmmm and 21.51 Å³ per atom, which is 9 meV per atom lower, and which the energy above the hull doesn't count."]}, "run_times": {"this_property": ["r²SCAN single point with electric field gradients, 2 runs (24 atoms, spin-polarised): 3.3 min (192 k-points) and 11 min (360 k-points) on 16 vCPUs.", "r²SCAN single point (24 atoms, 192 k-points, spin-polarised): 5.7 min on 16 vCPUs (Intel Xeon).", "Together these used 5.2 vCPU-hours."]}}